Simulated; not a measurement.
{"formula": "C17H11Cl2CuHgN5", "space_group": "P-1", "property": "electric field gradients and quadrupole couplings", "method": {"name": "r²SCAN+rVV10", "program": "dft", "known_error": "These runs use the DFT code's usual PAW data, as the ground state did."}, "notes": ["The gradients are for atoms at rest. Vzz is the tensor's principal value of largest size. A coupling is the size of eQVzz/h, for the isotope's tabulated quadrupole moment Q (Stone, IAEA, INDC(NDS)-0833, 2021). A site's number counts its element's sites in the structure's order.", "Spin–orbit coupling is left out, which can move the gradients at and beside Hg. In our tests it moved some heavy elements' by next to nothing, and Bi's in Bi₂Se₃ by over half.", "We haven't compared a gradient at Hg with measurement, so the known error doesn't cover it.", "The gradients are those of the magnetic state, whose order, uneven filling of the orbitals or slight distortion can give a site a gradient or an asymmetry that the structure's symmetry forbids. Where it makes a site's atoms differ, the largest is given. An NQR line leaves out the hyperfine field of that order, which would split it.", "Our tests had no ²H, and no ¹⁴N in a molecule. Where water or a CH₃, NH₃ or NH₄ group turns, a measured coupling is an average, and can be far smaller.", "The remaining notes are on the crystal's structure and ground state.", "r²SCAN binds monovalent Cu in halides too weakly against divalent Cu and the metal, by 0.3 to 0.5 eV for each Cu atom in our tests against measurement. So it makes the real CuCl, CuBr and CuI unstable, and halides with less Cu too stable.", "Without a U, the gap in r²SCAN+rVV10 of a compound with moments on an open d shell can be several times too narrow.", "r²SCAN+rVV10 can choose the wrong magnetic order, or give one to a crystal that really has none."], "caution": "Some of these results are doubtful; see the notes after them.", "values": {"sites": {"Cu": {"Vzz_1e21_V_per_m2": -12.0, "asymmetry": 0.42, "isotope": "63Cu", "quadrupole_coupling_size_MHz": 63.9, "highest_NQR_line_MHz": 32.9}, "Hg": {"Vzz_1e21_V_per_m2": -87.9, "asymmetry": 0.09, "Vzz_axis": "towards a neighbouring C", "isotope": "201Hg", "quadrupole_coupling_size_MHz": 822, "highest_NQR_line_MHz": 412}, "C1": {"Vzz_1e21_V_per_m2": 2.59, "asymmetry": 0.89}, "C2": {"Vzz_1e21_V_per_m2": 3.4, "asymmetry": 0.21}, "C3": {"Vzz_1e21_V_per_m2": 4.26, "asymmetry": 0.1}, "C4": {"Vzz_1e21_V_per_m2": 3.37, "asymmetry": 0.77}, "C5": {"Vzz_1e21_V_per_m2": -2.46, "asymmetry": 0.97}, "C6": {"Vzz_1e21_V_per_m2": 3.44, "asymmetry": 0.24}, "C7": {"Vzz_1e21_V_per_m2": 2.59, "asymmetry": 0.88}, "C8": {"Vzz_1e21_V_per_m2": 3.53, "asymmetry": 0.11}, "C9": {"Vzz_1e21_V_per_m2": 3.54, "asymmetry": 0.2}, "C10": {"Vzz_1e21_V_per_m2": 4.43, "asymmetry": 0.11}, "C11": {"Vzz_1e21_V_per_m2": -2.42, "asymmetry": 0.98}, "C12": {"Vzz_1e21_V_per_m2": 3.61, "asymmetry": 0.76}, "C13": {"Vzz_1e21_V_per_m2": 3.21, "asymmetry": 0.16}, "C14": {"Vzz_1e21_V_per_m2": -5.0, "asymmetry": 0.02}, "C15": {"Vzz_1e21_V_per_m2": 3.58, "asymmetry": 0.12}, "C16": {"Vzz_1e21_V_per_m2": 4.43, "asymmetry": 0.11}, "C17": {"Vzz_1e21_V_per_m2": -4.97, "asymmetry": 0.02}, "N1": {"Vzz_1e21_V_per_m2": -5.67, "asymmetry": 0.09, "isotope": "14N", "quadrupole_coupling_size_MHz": 2.8, "highest_NQR_line_MHz": 2.16}, "N2": {"Vzz_1e21_V_per_m2": -5.45, "asymmetry": 0.04, "isotope": "14N", "quadrupole_coupling_size_MHz": 2.7, "highest_NQR_line_MHz": 2.05}, "N3": {"Vzz_1e21_V_per_m2": -5.54, "asymmetry": 0.06, "isotope": "14N", "quadrupole_coupling_size_MHz": 2.74, "highest_NQR_line_MHz": 2.09}, "N4": {"Vzz_1e21_V_per_m2": -9.33, "asymmetry": 0.01, "isotope": "14N", "quadrupole_coupling_size_MHz": 4.61, "highest_NQR_line_MHz": 3.47}, "N5": {"Vzz_1e21_V_per_m2": -9.15, "asymmetry": 0.04, "isotope": "14N", "quadrupole_coupling_size_MHz": 4.52, "highest_NQR_line_MHz": 3.43}, "H1": {"Vzz_1e21_V_per_m2": 2.67, "asymmetry": 0.07, "isotope": "2H", "quadrupole_coupling_size_MHz": 0.185, "highest_NQR_line_MHz": 0.142}, "H2": {"Vzz_1e21_V_per_m2": 2.66, "asymmetry": 0.05, "isotope": "2H", "quadrupole_coupling_size_MHz": 0.184, "highest_NQR_line_MHz": 0.14}, "H3": {"Vzz_1e21_V_per_m2": 2.65, "asymmetry": 0.07, "isotope": "2H", "quadrupole_coupling_size_MHz": 0.183, "highest_NQR_line_MHz": 0.141}, "H4": {"Vzz_1e21_V_per_m2": 2.66, "asymmetry": 0.07, "isotope": "2H", "quadrupole_coupling_size_MHz": 0.184, "highest_NQR_line_MHz": 0.141}, "H5": {"Vzz_1e21_V_per_m2": 2.59, "asymmetry": 0.07, "isotope": "2H", "quadrupole_coupling_size_MHz": 0.179, "highest_NQR_line_MHz": 0.137}, "H6": {"Vzz_1e21_V_per_m2": 2.58, "asymmetry": 0.07, "isotope": "2H", "quadrupole_coupling_size_MHz": 0.178, "highest_NQR_line_MHz": 0.137}, "H7": {"Vzz_1e21_V_per_m2": 2.6, "asymmetry": 0.04, "isotope": "2H", "quadrupole_coupling_size_MHz": 0.18, "highest_NQR_line_MHz": 0.137}, "H8": {"Vzz_1e21_V_per_m2": 2.68, "asymmetry": 0.07, "isotope": "2H", "quadrupole_coupling_size_MHz": 0.185, "highest_NQR_line_MHz": 0.142}, "H9": {"Vzz_1e21_V_per_m2": 2.69, "asymmetry": 0.06, "isotope": "2H", "quadrupole_coupling_size_MHz": 0.186, "highest_NQR_line_MHz": 0.142}, "H10": {"Vzz_1e21_V_per_m2": 2.72, "asymmetry": 0.06, "isotope": "2H", "quadrupole_coupling_size_MHz": 0.188, "highest_NQR_line_MHz": 0.144}, "H11": {"Vzz_1e21_V_per_m2": 2.68, "asymmetry": 0.02, "isotope": "2H", "quadrupole_coupling_size_MHz": 0.185, "highest_NQR_line_MHz": 0.14}, "Cl1": {"Vzz_1e21_V_per_m2": -6.06, "asymmetry": 0.68, "isotope": "35Cl", "quadrupole_coupling_size_MHz": 12.0, "highest_NQR_line_MHz": 6.43}, "Cl2": {"Vzz_1e21_V_per_m2": 8.81, "asymmetry": 0.71, "isotope": "35Cl", "quadrupole_coupling_size_MHz": 17.4, "highest_NQR_line_MHz": 9.41}}}, "structure": {"cell": {"a": 7.082, "b": 9.593, "c": 13.019, "alpha": 85.71, "beta": 84.24, "gamma": 86.25}, "sites": [["Cu", "2i", 0.0856, 0.2256, 0.2034], ["Hg", "2i", 0.4531, 0.8804, 0.6653], ["C", "2i", 0.0142, 0.4984, 0.7397], ["C", "2i", 0.0223, 0.3528, 0.75], ["C", "2i", 0.0583, 0.7121, 0.1584], ["C", "2i", 0.068, 0.8147, 0.5736], ["C", "2i", 0.0793, 0.5871, 0.648], ["C", "2i", 0.1485, 0.6328, 0.0806], ["C", "2i", 0.1525, 0.4876, 0.0963], ["C", "2i", 0.1699, 0.7732, 0.4833], ["C", "2i", 0.1836, 0.5383, 0.5604], ["C", "2i", 0.2305, 0.6333, 0.4773], ["C", "2i", 0.2445, 0.3853, 0.026], ["C", "2i", 0.3001, 0.1474, 0.0043], ["C", "2i", 0.3411, 0.4196, 0.9302], ["C", "2i", 0.3691, 0.0754, 0.6073], ["C", "2i", 0.3969, 0.1741, 0.9076], ["C", "2i", 0.4191, 0.3119, 0.8706], ["C", "2i", 0.4671, 0.326, 0.3091], ["N", "2i", 0.0257, 0.7245, 0.6543], ["N", "2i", 0.0683, 0.4276, 0.1833], ["N", "2i", 0.2279, 0.2501, 0.0625], ["N", "2i", 0.3223, 0.1846, 0.571], ["N", "2i", 0.4287, 0.4437, 0.2904], ["H", "2i", 0.0183, 0.9226, 0.5838], ["H", "2i", 0.0521, 0.8254, 0.1483], ["H", "2i", 0.0903, 0.2917, 0.6885], ["H", "2i", 0.2013, 0.8497, 0.4194], ["H", "2i", 0.2119, 0.6839, 0.0094], ["H", "2i", 0.2283, 0.4282, 0.5574], ["H", "2i", 0.3127, 0.5973, 0.4086], ["H", "2i", 0.2785, 0.0416, 0.0367], ["H", "2i", 0.3533, 0.5281, 0.9018], ["H", "2i", 0.4525, 0.0874, 0.8628], ["H", "2i", 0.4942, 0.3375, 0.7957], ["Cl", "2i", 0.2091, 0.8581, 0.8528], ["Cl", "2i", 0.2265, 0.0141, 0.2514]], "relaxed_in": "r²SCAN+rVV10", "starting_structure": "a measured one from the Crystallography Open Database"}, "ground_state": {"method": "r²SCAN+rVV10", "program": "dft", "energy_above_hull_meV_per_atom": 278, "magnetic_order": "antiferromagnetic", "kind_of_order_is_decided_in_this_method": false}, "notes_on_the_results": {"notes": ["Where the asymmetry is near 1, Vzz's sign and axis say little.", "The remaining notes are on the crystal's structure and ground state.", "The magnetic order is undecided, since the lowest states are too close to rank with confidence. The spins lie 7.1 Å or more apart and hardly couple, so they would be paramagnetic at all but the lowest temperatures.", "The gap depends on the order: in r²SCAN+rVV10 and on the same k-points, another state, with a net moment of 1.0 μB per formula unit, has a gap that is 0.06 eV narrower."]}, "run_times": {"this_property": ["r²SCAN+rVV10 single point with electric field gradients (74 atoms, 48 k-points, spin-polarised): 2.6 min on 16 vCPUs (Intel Xeon)."]}}